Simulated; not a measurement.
{"title": "Next cycle's ligand exchange, on α-cristobalite SiO₂(101) with 4.9 single silanols per nm²: first ZrCl₄ binds at O–H and loses Cl as HCl; then H₂O replaces the grafted group's Cl with OH, releasing HCl (three times); and in this step Hf(NMe₂)₄ binds at the grafted group's O–H and loses NMe₂ as HNMe₂", "sort": "next cycle's ligand exchange", "process": "Steps of this sort occur in a precursor's half-cycle of atomic layer deposition. These molecules and this surface are one of many combinations that were calculated for comparison, and need not be a working process.", "equation": "Zr–O–H* + Hf(NMe₂)₄ → Zr–O–Hf(NMe₂)₃* + HNMe₂", "notation": "A star marks what is bound to the surface. The atoms before a grafted atom count the surface's hydrogens that its ligands have taken, and it may be bonded to more. NMe₂ is dimethylamido.", "surface": "α-cristobalite SiO₂(101) with 4.9 single silanols per nm², carrying the product of O–H* + ZrCl₄ → O–ZrCl₃* + HCl, and then of O–ZrCl₃* + H₂O → O–ZrCl₂(OH)* + HCl, and then of O–ZrCl₂(OH)* + H₂O → O–ZrCl(OH)₂* + HCl, and then of O–ZrCl(OH)₂* + H₂O → O–Zr(OH)₃* + HCl. Its Zr atom is bonded to one O and one OH of the face's own", "molecules": ["ZrCl₄, zirconium tetrachloride", "H₂O, water", "Hf(NMe₂)₄, tetrakis(dimethylamido)hafnium (TDMAH)", "HNMe₂, dimethylamine"], "series": [{"series": "on α-cristobalite SiO₂(101) with 4.9 single silanols per nm²: first ZrCl₄ binds at O–H and loses Cl as HCl; then H₂O replaces the grafted group's Cl with OH, releasing HCl (three times); and in this step M(NMe₂)₄ binds at the grafted group's O–H and loses NMe₂ as HNMe₂", "what_changes": "the central atom M", "here": "Hf"}, {"series": "on α-cristobalite SiO₂(101) with 4.9 single silanols per nm²: first ZrCl₄ binds at O–H and loses Cl as HCl; then H₂O replaces the grafted group's Cl with OH, releasing HCl (three times); and in this step HfL₄ binds at the grafted group's O–H and loses L as HL", "what_changes": "the ligand L", "here": "NMe₂"}, {"series": "on α-cristobalite SiO₂(101) with 4.9 single silanols per nm², at a grafted M–OH: Hf(NMe₂)₄ binds at O–H and loses NMe₂ as HNMe₂", "what_changes": "the hydroxide or amide that is grafted beneath", "here": "Zr(OH)₃"}], "method": {"slab": "The slab was cut from the bulk crystal, with two sheets of tetrahedra. Its lowest layers are held at the bulk's places, and their cut bonds are capped with H. Its top was annealed with the learned potential PET-MAD-S 1.6, and r²SCAN+rVV10 then chose among several forms. The cell has r²SCAN+rVV10's own lattice constants. For this record DFT relaxed all but the 40 held atoms of the slab's 118 (ZrSi₃₂H₁₈O₆₇), in a periodic cell of 12.86 by 12.86 Å at 99° (1.63 nm²) that is 32.5 Å high.", "dft": "Plane-wave PAW DFT in our DFT code, with a cutoff of 540 eV (around which the plane waves fade out), the Γ point alone, Gaussian smearing of 0.01 eV and a dipole correction. Each gas is one molecule in a box, at the same cutoff. Structures were converged on r²SCAN+rVV10's own forces, to 0.03 eV/Å unless a doubt says otherwise, by our optimiser, in which a learned potential only chooses the next point. Each energy is then a single point with a search for lower electronic states, magnetic ones included. The values in HSE06-D3(BJ), rev-vdW-DF2, RPBE and ωB97M-V are such single points on r²SCAN+rVV10's structures, and not those methods' own minima or saddles. RPBE has no dispersion term, so can put a state that dispersion binds, as it does a large adsorbed molecule, far too high.", "search": "Paths were searched with the potential PET-MAD (PET-MAD-S 1.6, learned from r²SCAN without spin), with D3(BJ) added. From 8 choices of reacting atoms it relaxed 224 poses with the bonds half made, tried to climb from 32 of them to saddles, and drove the bonds from 20 other starts, and found 38 paths, repeats included. The choices were of these sorts: at an OH bonded to one Zr, with that group's own hydrogen; at an OH bonded to one Zr, with the proton of a neighbour, an OH bonded to one Zr. A second learned potential made 191 further searches for saddles and relaxed 200 poses of the adsorbed gas. The path that is given began as the second potential's proposal. 8 of the lowest paths were then tried in DFT. The record gives one that runs downhill from the gas if there is one, and otherwise the lowest, preferring those without side reactions. Each saddle has a negative curvature in DFT, and was followed down on both sides. A lower path, or another reaction altogether, may exist. Any barrier between the gas and the path's start wasn't searched for in DFT.", "zero_point_terms": "They are harmonic, from the vibrations of 18 atoms at and around the reacting bonds, with all the others held. Each is for r²SCAN+rVV10's own states, and needn't suit a method whose value is between others. None is given for a value whose free molecule isn't wholly among those atoms.", "warnings": "The optimiser's points go through the program's interface for dynamics, which can warn of a trajectory's energy whenever the search jumps to an unrelated structure. A real change of electronic state at a given structure shows against its single point, and is then listed as a doubt."}, "known_errors": ["This sort of step missed our check against measurements. Against 4 measured apparent activation energies, of silanes with silica's OH and of water with Al–CH₃, with zero-point terms added, r²SCAN+rVV10 was off by 0.27 eV on average (31% of their mean size), and too low in 2. On the same structures the error was 0.26 eV (30%) in HSE06-D3(BJ), 0.28 eV (33%) in rev-vdW-DF2, 0.48 eV (56%) in RPBE. Of 5 differences over 0.3 eV between those cases, r²SCAN+rVV10 had the right sign in 3, and was off by 0.45 eV (55%) on average. One reference was measured in supercritical CO₂, and one is our slope through two measured rates. No barrier of a metal precursor, or on a nitride, was checked. As a rough test of energies, one molecule's ligand exchanges in r²SCAN+rVV10 released this share of a whole cycle's measured heat, which includes the film's condensation: 72% for Al₂O₃.", "In 97 random steps of this kind, searched with one potential, a second search with twice the tries found a path more than 0.1 eV lower, or one with no barrier, in 16, where barriers averaged 0.9 eV. Three slower ones hadn't ended, and neither search can find a mechanism that wasn't among its routes.", "On our structures, mostly of non-metals, VASP's single points repeated 133 of r²SCAN+rVV10's barriers to 0.008 eV on average (1% of their mean size), and 159 reaction energies to 0.012 eV (1%). A finer k-mesh moved such values by under 0.01 eV on average (under 1%), and by 0.17 eV at most.", "Energies are electronic ones, extrapolated to no smearing, with no zero-point, thermal or entropy terms and no spin–orbit coupling. They hold for this slab and coverage, and the slab's size wasn't varied for this case."], "doubts": ["Some of these results are doubtful; see the notes after them."], "reacting_bonds": {"site_and_mechanism": "at an OH bonded to one Zr, with the proton of a neighbour, an OH bonded to one Zr", "bonds_to_form": ["H118–N130", "Hf119–O114"], "bonds_to_break": ["O117–H118"], "pairs_that_the_search_drew_together": ["H116–O117"], "bonds_free_to_break_or_stay": ["Hf119–N130", "O114–H116"]}, "outcome": "One saddle was found on the path. The path's largest rise is from the path's end to the products apart.", "values": [{"quantity": "barrier", "definition": "The energy of the saddle less that of the path's start.", "eV": {"r²SCAN+rVV10": 0.15, "HSE06-D3(BJ)": 0.15, "rev-vdW-DF2": 0.09, "RPBE": 0.06, "ωB97M-V": 0.27}, "agreement": "The slab's 4 methods with dispersion span 0.18 eV, or 120% of r²SCAN+rVV10's value.", "zero_point_term_to_add_eV": {"r²SCAN+rVV10": -0.04}}, {"quantity": "saddle's energy from the gas", "definition": "The energy of the saddle less that of the reactants apart. It's negative where the saddle lies below the gas's level.", "eV": {"r²SCAN+rVV10": -1.96, "HSE06-D3(BJ)": -1.79, "rev-vdW-DF2": -1.62, "RPBE": 0.29, "ωB97M-V": -1.95}, "agreement": "The slab's 4 methods with dispersion agree on the sign, and span 0.34 eV, or 17% of r²SCAN+rVV10's value. RPBE, without dispersion, has the opposite sign to r²SCAN+rVV10."}, {"quantity": "reverse barrier", "definition": "The energy of the saddle less that of the path's end.", "eV": {"r²SCAN+rVV10": 1.03, "HSE06-D3(BJ)": 1.01, "rev-vdW-DF2": 0.97, "RPBE": 0.99, "ωB97M-V": 1.12}, "agreement": "The slab's 4 methods with dispersion span 0.15 eV, or 15% of r²SCAN+rVV10's value.", "zero_point_term_to_add_eV": {"r²SCAN+rVV10": -0.16}}, {"quantity": "largest rise", "definition": "Each method's own largest rise from one state to a later one, between the reactants and the products, among the states that it calculated. In r²SCAN+rVV10 it's from the path's end to the products apart.", "eV": {"r²SCAN+rVV10": 1.47, "HSE06-D3(BJ)": 1.41, "rev-vdW-DF2": 1.33, "RPBE": 0.37, "ωB97M-V": 1.58}, "agreement": "The slab's 4 methods with dispersion span 0.25 eV, or 17% of r²SCAN+rVV10's value.", "zero_point_term_to_add_eV": {"r²SCAN+rVV10": -0.09}}, {"quantity": "adsorption energy", "definition": "The energy of the path's start less that of the reactants apart. It's negative where the gas binds, before it reacts. Only places near the reacting sites were searched.", "eV": {"r²SCAN+rVV10": -2.11, "HSE06-D3(BJ)": -1.95, "rev-vdW-DF2": -1.71, "RPBE": 0.23, "ωB97M-V": -2.21}, "agreement": "The slab's 4 methods with dispersion agree on the sign, and span 0.50 eV, or 24% of r²SCAN+rVV10's value. RPBE, without dispersion, has the opposite sign to r²SCAN+rVV10."}, {"quantity": "reaction energy", "definition": "The energy of the products apart less that of the reactants apart. It's negative where the step releases energy. The surface after was relaxed from this path's end, and may not be in its lowest form.", "eV": {"r²SCAN+rVV10": -1.51, "HSE06-D3(BJ)": -1.39, "rev-vdW-DF2": -1.26, "RPBE": -0.33, "ωB97M-V": -1.49}, "agreement": "The slab's 4 methods with dispersion agree on the sign, and span 0.25 eV, or 17% of r²SCAN+rVV10's value. RPBE, without dispersion, has the same sign as r²SCAN+rVV10."}, {"quantity": "reaction energy to the lowest product found", "definition": "The same equation's energy, to the lowest product found, which DFT relaxed from a like state that this or another case had reached on the same face. This case's series take this value. Its route or site, before it relaxed: at an OH on Zr, with the protons on and beside the graft free to move. In it O103 is bonded to H107, Si81 and Hf119; O104 is bonded to Si82 and Zr111; H107 is bonded to O103; O112 is bonded to H113, Zr111 and Hf119; H113 is bonded to O112; O114 is bonded to H116, Zr111 and Hf119; H116 is bonded to O114; O117 is bonded to H118 and Zr111; H118 is bonded to O117; Hf119 is bonded to N130, N148, N139, O112, O114 and O103.", "eV": {"HSE06-D3(BJ)": -2.25, "rev-vdW-DF2": -1.98, "RPBE": -0.87, "ωB97M-V": -2.5}}, {"quantity": "reaction energy before anything leaves", "definition": "The energy of the path's end less that of the reactants apart.", "eV": {"r²SCAN+rVV10": -2.98, "HSE06-D3(BJ)": -2.81, "rev-vdW-DF2": -2.59, "RPBE": -0.7, "ωB97M-V": -3.07}, "agreement": "The slab's 4 methods with dispersion agree on the sign, and span 0.48 eV, or 16% of r²SCAN+rVV10's value. RPBE, without dispersion, has the same sign as r²SCAN+rVV10."}, {"quantity": "desorption energy of what leaves", "definition": "The energy of the products apart less that of the path's end. It includes the surface's relaxation afterwards, and no barrier to it was searched for.", "eV": {"r²SCAN+rVV10": 1.47, "HSE06-D3(BJ)": 1.41, "rev-vdW-DF2": 1.33, "RPBE": 0.37, "ωB97M-V": 1.58}, "agreement": "The slab's 4 methods with dispersion agree on the sign, and span 0.25 eV, or 17% of r²SCAN+rVV10's value. RPBE, without dispersion, has the same sign as r²SCAN+rVV10.", "zero_point_term_to_add_eV": {"r²SCAN+rVV10": -0.09}}], "rate_constants": {"about": "log₁₀ of rates in s⁻¹ over one saddle at one site, by harmonic transition-state theory. Each takes its method's energies, and r²SCAN+rVV10's quantum vibrations of the atoms that the zero-point terms cover, with those under 50 cm⁻¹ raised to that. The spread is that of the methods with dispersion. It isn't the whole error, since tunnelling, other paths, anharmonic motion and the other atoms' entropy are left out. None is given where a barrier is too low for the theory, or from a molecule that the method binds by under 3kT. They haven't been checked against measurements, and aren't rates of growth or etching.", "tables": [{"of": "From the path's start over the saddle. The molecule can desorb instead, so this doesn't rank gases by how readily they react. The products lie above this saddle, so the whole step can be far slower.", "rates": [{"celsius": 100, "log10_per_second": {"r²SCAN+rVV10": 11.1, "HSE06-D3(BJ)": 11.1, "rev-vdW-DF2": 11.9, "RPBE": null, "ωB97M-V": 9.6}, "spread_in_decades": 2.3}, {"celsius": 200, "log10_per_second": {"r²SCAN+rVV10": 11.4, "HSE06-D3(BJ)": 11.4, "rev-vdW-DF2": 12.0, "RPBE": null, "ωB97M-V": 10.2}, "spread_in_decades": 1.8}, {"celsius": 300, "log10_per_second": {"r²SCAN+rVV10": 11.6, "HSE06-D3(BJ)": 11.6, "rev-vdW-DF2": 12.1, "RPBE": null, "ωB97M-V": 10.6}, "spread_in_decades": 1.5}, {"celsius": 400, "log10_per_second": {"r²SCAN+rVV10": 11.7, "HSE06-D3(BJ)": 11.7, "rev-vdW-DF2": 12.2, "RPBE": null, "ωB97M-V": 10.9}, "spread_in_decades": 1.3}]}, {"of": "Backwards from the path's end over the saddle. The molecule can desorb instead, so this doesn't rank gases by how readily they react.", "rates": [{"celsius": 100, "log10_per_second": {"r²SCAN+rVV10": 1.2, "HSE06-D3(BJ)": 1.3, "rev-vdW-DF2": 1.9, "RPBE": 1.7, "ωB97M-V": -0.1}, "spread_in_decades": 2.0}, {"celsius": 200, "log10_per_second": {"r²SCAN+rVV10": 3.7, "HSE06-D3(BJ)": 3.8, "rev-vdW-DF2": 4.3, "RPBE": 4.1, "ωB97M-V": 2.7}, "spread_in_decades": 1.6}, {"celsius": 300, "log10_per_second": {"r²SCAN+rVV10": 5.3, "HSE06-D3(BJ)": 5.5, "rev-vdW-DF2": 5.8, "RPBE": 5.7, "ωB97M-V": 4.5}, "spread_in_decades": 1.3}, {"celsius": 400, "log10_per_second": {"r²SCAN+rVV10": 6.5, "HSE06-D3(BJ)": 6.6, "rev-vdW-DF2": 6.9, "RPBE": 6.8, "ωB97M-V": 5.8}, "spread_in_decades": 1.1}]}]}, "notes": ["In the potential, 5 of the 38 paths that were found reached the product with no saddle.", "In the search for the lowest product the protons around the graft could move. So its bridging O usually keeps an H, with a neighbouring group having lost one instead, and the graft can gain a further bond to the surface. The equation shows neither."], "states": {"about": "All of these are r²SCAN+rVV10's, unless a key names another method. An atom's number is its place in the cell, and a bonded neighbour is any atom within about 1.3 times the sum of the covalent radii, which at a saddle can be a mere contact. Energies count from the surface before the step, with any arriving gas far away. An imaginary wavenumber is from DFT's curvature along a direction that the optimiser's model gave, so its size is a lower limit. Stiff vibrations are the harmonic ones above 1300 cm⁻¹, of the atoms around the reacting bonds alone. A slab's gap and edges are those of the whole thin slab at its k-points, surface states and underside included, so they aren't the material's own. Where a molecule has no bound empty level, its LUMO is a state of its box. The dipole is the whole cell's, and is positive where its positive end is on top.", "in_order": [{"state": "the surface before the step", "is": "a minimum", "lengths_Å": {"O117–H118": 0.95, "H116–O117": 2.85, "O114–H116": 0.96}, "stiff_vibrations_per_cm": [3830, 3947], "bonded_neighbours_Å": {"O114": "H116 0.96, Zr111 2.04", "H116": "O114 0.96", "O117": "H118 0.95, Zr111 1.92", "H118": "O117 0.95"}, "bader_charges_e": {"O114": -1.26, "H116": 0.58, "O117": -1.25, "H118": 0.62}, "gap_eV": {"r²SCAN+rVV10": 6.43, "HSE06-D3(BJ)": 7.49}, "band_edges_from_the_vacuum_eV": {"r²SCAN+rVV10": {"highest_filled": -7.67, "lowest_empty": -1.24}, "HSE06-D3(BJ)": {"highest_filled": -8.59, "lowest_empty": -1.1}}, "dipole_e_Å": 0.39}, {"state": "the arriving gas", "is": "a molecule of HfC₈H₂₄N₄", "lengths_Å": {"Hf119–N130": 2.04}, "bonded_neighbours_Å": {"Hf119": "N121 2.03, N139 2.03, N148 2.04, N130 2.04", "N130": "C129 1.44, C131 1.45, Hf119 2.04"}, "bader_charges_e": {"Hf119": 2.4, "N130": -1.27}, "homo_lumo_gap_eV": {"r²SCAN+rVV10": 4.44, "HSE06-D3(BJ)": 4.79}}, {"state": "the path's start", "is": "a minimum", "energy_eV": -2.11, "lengths_Å": {"H118–N130": 2.7, "Hf119–O114": 2.3, "O117–H118": 0.96, "H116–O117": 3.18, "Hf119–N130": 2.06, "O114–H116": 0.96}, "bonded_neighbours_Å": {"O114": "H116 0.96, Zr111 2.18, Hf119 2.30", "H116": "O114 0.96", "O117": "H118 0.96, Zr111 2.03, Hf119 2.38", "H118": "O117 0.96", "Hf119": "N139 2.05, N130 2.06, N148 2.06, N121 2.38, O114 2.30, O117 2.38", "N130": "C129 1.44, C131 1.45, Hf119 2.06"}, "bader_charges_e": {"O114": -1.29, "H116": 0.58, "O117": -1.28, "H118": 0.6, "Hf119": 2.5, "N130": -1.25, "sum over the atoms from the gas": 0.11}, "gap_eV": {"r²SCAN+rVV10": 2.46, "HSE06-D3(BJ)": 3.43}, "dipole_e_Å": 0.08, "other_bonds_since_the_reactants": "Zr111–N121 and O117–Hf119 formed"}, {"state": "the saddle", "is": "a saddle", "energy_eV": -1.96, "lengths_Å": {"H118–N130": 1.53, "Hf119–O114": 2.27, "O117–H118": 1.07, "H116–O117": 3.19, "Hf119–N130": 2.17, "O114–H116": 0.96}, "angles_deg": {"O117–H118–N130": 147, "Hf119–N130–H118": 75, "N130–Hf119–O114": 89, "H116–O114–Hf119": 121}, "imaginary_wavenumber_per_cm": 189, "bonded_neighbours_Å": {"O114": "H116 0.96, Zr111 2.22, Hf119 2.27", "H116": "O114 0.96", "O117": "H118 1.07, Zr111 1.95, Hf119 2.44", "H118": "O117 1.07, Hf119 2.31", "Hf119": "N139 2.03, N148 2.04, N130 2.17, N121 2.29, O114 2.27, O117 2.44, H118 2.31", "N130": "C129 1.46, C131 1.46, Hf119 2.17"}, "bader_charges_e": {"O114": -1.3, "H116": 0.58, "O117": -1.28, "H118": 0.59, "Hf119": 2.5, "N130": -1.25}, "gap_eV": {"r²SCAN+rVV10": 3.73, "HSE06-D3(BJ)": 4.53}, "dipole_e_Å": 0.26, "other_bonds_since_the_reactants": "Zr111–N121 formed"}, {"state": "the path's end", "is": "a minimum", "energy_eV": -2.98, "lengths_Å": {"H118–N130": 1.02, "Hf119–O114": 2.34, "O117–H118": 2.58, "H116–O117": 3.09, "Hf119–N130": 2.37, "O114–H116": 0.96}, "bonded_neighbours_Å": {"O114": "H116 0.96, Zr111 2.22, Hf119 2.34", "H116": "O114 0.96", "O117": "Zr111 1.90, Hf119 2.07", "H118": "N130 1.02", "Hf119": "N148 2.05, N139 2.06, N121 2.25, N130 2.37, O117 2.07, O114 2.34", "N130": "H118 1.02, C131 1.47, C129 1.48, Hf119 2.37"}, "bader_charges_e": {"O114": -1.29, "H116": 0.57, "O117": -1.23, "H118": 0.38, "Hf119": 2.53, "N130": -1.1}, "gap_eV": {"r²SCAN+rVV10": 3.67, "HSE06-D3(BJ)": 4.41}, "dipole_e_Å": 0.45, "other_bonds_since_the_reactants": "Zr111–N121 and O117–Hf119 formed"}, {"state": "the surface after the step", "is": "a minimum", "lengths_Å": {"Hf119–O114": 2.4, "H116–O117": 2.97, "O114–H116": 0.97}, "stiff_vibrations_per_cm": [3763], "bonded_neighbours_Å": {"O114": "H116 0.97, Zr111 2.18, Hf119 2.40", "H116": "O114 0.97", "O117": "Zr111 1.95, Hf119 1.96", "Hf119": "O117 1.96, O114 2.40, N139 2.03, N148 2.04, N121 2.20, C138 2.75"}, "bader_charges_e": {"O114": -1.28, "H116": 0.57, "O117": -1.22, "Hf119": 2.46}, "gap_eV": {"r²SCAN+rVV10": 3.48, "HSE06-D3(BJ)": 4.34}, "band_edges_from_the_vacuum_eV": {"r²SCAN+rVV10": {"highest_filled": -4.89, "lowest_empty": -1.4}, "HSE06-D3(BJ)": {"highest_filled": -5.52, "lowest_empty": -1.18}}, "dipole_e_Å": 0.37, "other_bonds_since_the_reactants": "Zr111–N121 and O117–Hf119 formed"}, {"state": "the leaving gas", "is": "a molecule of C₂H₇N", "lengths_Å": {"H118–N130": 1.01}, "bonded_neighbours_Å": {"H118": "N130 1.01", "N130": "H118 1.01, C129 1.45, C131 1.45"}, "bader_charges_e": {"H118": 0.34, "N130": -1.03}, "homo_lumo_gap_eV": {"r²SCAN+rVV10": 5.15, "HSE06-D3(BJ)": 5.61}}]}, "structures": {"about": "Positions in Å of the reacting groups and the atoms that hold them, with the vacuum along +z. The slab is periodic in its plane, so two bonded atoms may be printed a cell apart. The minima and saddles are r²SCAN+rVV10's.", "the path's start": "Zr111 2.75 11.38 15.39; O114 3.03 9.25 15.01; H116 2.36 8.91 14.39; O117 1.47 10.74 16.84; H118 0.52 10.60 16.74; Hf119 2.63 8.70 17.20; C120 5.47 10.04 16.69; N121 4.12 10.54 16.94; C122 4.18 11.49 18.06; H123 6.15 10.85 16.40; H124 5.90 9.58 17.59; H125 5.47 9.27 15.91; H126 4.48 10.99 18.99; H127 3.21 11.95 18.24; H128 4.91 12.29 17.85; C129 -0.21 8.44 15.71; N130 0.82 7.92 16.57; C131 0.31 6.83 17.38; H132 -1.03 8.93 16.26; H133 0.19 9.16 14.99; H134 -0.69 7.64 15.13; H135 1.10 6.42 18.02; H136 -0.06 6.01 16.75; H137 -0.52 7.15 18.03; C138 5.04 6.81 17.72; N139 3.79 7.03 17.02; C140 3.56 5.97 16.05; H141 5.19 7.57 18.49; H142 5.91 6.83 17.04; H143 5.05 5.83 18.23; H144 2.62 6.13 15.52; H145 4.37 5.91 15.31; H146 3.50 4.98 16.55; C147 2.75 7.68 20.16; N148 2.47 8.79 19.26; C149 1.92 9.90 20.01; H150 3.13 6.82 19.61; H151 3.50 7.96 20.92; H152 1.85 7.37 20.70; H153 1.63 10.71 19.35; H154 1.02 9.59 20.57; H155 2.63 10.29 20.75", "the path's end": "Zr111 2.70 11.40 15.42; O114 3.02 9.23 15.05; H116 2.36 8.99 14.39; O117 1.55 10.75 16.80; H118 -0.08 8.89 17.52; Hf119 2.57 9.03 17.34; C120 5.54 10.00 16.70; N121 4.22 10.53 17.01; C122 4.35 11.55 18.05; H123 6.22 10.79 16.35; H124 6.02 9.56 17.58; H125 5.48 9.22 15.94; H126 4.75 11.13 18.99; H127 3.38 12.00 18.28; H128 5.04 12.35 17.74; C129 -0.18 8.47 15.55; N130 0.38 8.23 16.89; C131 0.10 6.87 17.36; H132 -1.24 8.22 15.51; H133 -0.04 9.51 15.28; H134 0.35 7.83 14.83; H135 0.49 6.74 18.37; H136 0.59 6.16 16.70; H137 -0.98 6.67 17.36; C138 4.53 6.81 17.95; N139 3.43 7.17 17.07; C140 3.29 6.21 16.00; H141 4.68 7.58 18.72; H142 5.47 6.72 17.39; H143 4.36 5.86 18.46; H144 2.51 6.52 15.30; H145 4.22 6.09 15.43; H146 3.02 5.21 16.38; C147 2.38 8.00 20.31; N148 2.22 9.08 19.36; C149 1.70 10.27 20.03; H150 2.70 7.09 19.82; H151 3.13 8.25 21.09; H152 1.44 7.80 20.84; H153 1.50 11.06 19.31; H154 0.76 10.04 20.56; H155 2.41 10.65 20.78"}, "notes_on_the_results": {"doubts": ["Another proposed path, which might be lower, came to nothing in DFT. It reacted in another way first.", "This path's product lies 0.8 eV above the lowest that was found in r²SCAN+rVV10, so the rise to it is this path's alone, and the step's may be far lower."]}, "run_times": ["search for the lowest product with the learned potential PET-MAD and D3(BJ), 5 runs (117 to 155 atoms): 436 to 1,013 s each on 16 vCPUs (AMD EPYC).", "first guesses at the step's saddles with the learned potential PET-MAD and D3(BJ), 5 runs (117 to 155 atoms): 299 to 819 s each on 16 vCPUs (AMD EPYC).", "relaxations with a learned potential, and not DFT, 6 runs (115 to 155 atoms): 24 to 54 s each on one shared H100.", "checks of the proposed structures with the learned potential PET-MAD and D3(BJ), 6 runs (117 to 155 atoms): 29 to 803 s each on 8 vCPUs (AMD EPYC, Intel Xeon).", "r²SCAN+rVV10 relaxation in our DFT code, with the learned potential PET-MAD choosing the steps, 33 runs (112 to 155 atoms): 25 to 315 s each on 16 vCPUs (AMD EPYC, Intel Xeon).", "r²SCAN+rVV10 single point in our DFT code, with a search for lower electronic states, 36 runs (112 to 155 atoms): 40 to 322 s each on 16 vCPUs (AMD EPYC, Intel Xeon).", "r²SCAN+rVV10 relaxation of a molecule in our DFT code, with the learned potential PET-MAD choosing the steps, 4 runs (3 to 10 atoms): 12 to 42 s each on 8 vCPUs (AMD EPYC).", "r²SCAN+rVV10 single point of a molecule in our DFT code, with a search for lower electronic states, 4 runs (3 to 10 atoms): 15 to 25 s each on 8 vCPUs (AMD EPYC).", "search for the step's paths with the learned potential PET-MAD and D3(BJ) (155 atoms): 7,856 s on 16 vCPUs (AMD EPYC).", "searches for saddles and their ends with a learned potential, and not DFT, 3 runs (155 atoms): 49 to 230 s each on one shared H100.", "turning groups about their bonds, with no energies: 3 s on 4 vCPUs (Intel Xeon).", "r²SCAN+rVV10 relaxation of a molecule in our DFT code, with the learned potential PET-MAD choosing the steps (37 atoms): 97 s on 16 vCPUs (AMD EPYC).", "r²SCAN+rVV10 single point of a molecule in our DFT code, with a search for lower electronic states (37 atoms): 53 s on 16 vCPUs (AMD EPYC).", "r²SCAN+rVV10 search for saddles and their ends in our DFT code, with the learned potential PET-MAD choosing the steps (155 atoms): 3,196 s on 16 vCPUs (AMD EPYC).", "relaxations with the learned potential PET-MAD and D3(BJ), 2 runs (145 atoms): 194 to 603 s each on 16 vCPUs (AMD EPYC).", "rev-vdW-DF2 single point in our DFT code, with a search for lower electronic states, 2 runs (118 to 145 atoms): 79 to 122 s each on 16 vCPUs (AMD EPYC).", "RPBE single point in our DFT code, with a search for lower electronic states, 2 runs (118 to 145 atoms): 46 to 47 s each on 16 vCPUs (AMD EPYC).", "HSE06-D3(BJ) single point in our DFT code, with a search for lower electronic states (145 atoms): 19 s on one H100.", "ωB97M-V single point in our DFT code, with a search for lower electronic states (145 atoms): 43 s on one H100.", "rev-vdW-DF2 single point of a molecule in our DFT code, with a search for lower electronic states (37 atoms): 39 s on 16 vCPUs (AMD EPYC).", "RPBE single point of a molecule in our DFT code, with a search for lower electronic states (37 atoms): 22 s on 16 vCPUs (AMD EPYC).", "HSE06-D3(BJ) single point of a molecule in our DFT code, with a search for lower electronic states (37 atoms): 14 s on one H200.", "ωB97M-V single point of a molecule in our DFT code, with a search for lower electronic states (37 atoms): 29 s on one H200.", "rev-vdW-DF2 single point of a molecule in our DFT code, with a search for lower electronic states (10 atoms): 16 s on 8 vCPUs (AMD EPYC).", "RPBE single point of a molecule in our DFT code, with a search for lower electronic states (10 atoms): 7 s on 8 vCPUs (AMD EPYC).", "HSE06-D3(BJ) single point of a molecule in our DFT code, with a search for lower electronic states (10 atoms): 19 s on 8 vCPUs (AMD EPYC).", "ωB97M-V single point of a molecule in our DFT code, with a search for lower electronic states (10 atoms): 49 s on 8 vCPUs (AMD EPYC).", "HSE06-D3(BJ) single point in our DFT code, with a search for lower electronic states (118 atoms): 15 s on one H200.", "ωB97M-V single point in our DFT code, with a search for lower electronic states (118 atoms): 26 s on one H200.", "rev-vdW-DF2 single points on 4 structures in our DFT code, with a search for lower electronic states (155 atoms): 335 s on 16 vCPUs (AMD EPYC).", "RPBE single points on 4 structures in our DFT code, with a search for lower electronic states (155 atoms): 236 s on 16 vCPUs (AMD EPYC).", "HSE06-D3(BJ) single points on 4 structures in our DFT code, with a search for lower electronic states (155 atoms): 68 s on one H200.", "ωB97M-V single points on 4 structures in our DFT code, with a search for lower electronic states (155 atoms): 181 s on one H200.", "r²SCAN+rVV10 force constants by finite differences in our DFT code, 6 runs (37 to 155 atoms): 348 to 2,056 s each on 16 vCPUs (AMD EPYC).", "r²SCAN+rVV10 force constants by finite differences in our DFT code (10 atoms): 170 s on 8 vCPUs (AMD EPYC)."]}